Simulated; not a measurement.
{"formula": "GdBiCu2O2Se2", "space_group": "P4mm", "property": "Bader charges", "method": {"name": "r²SCAN, with Bader's analysis of the density", "program": "our DFT code", "known_error": "In our tests on over 100 crystals, our DFT code's and VASP's mean charges of an element differed by 0.01 e in the median, and by about 0.3 e at most, in perchlorates, where our DFT code's match a calculation with all the electrons."}, "notes": ["Sites are numbered by element in the order of the structure's list, and are given only where an element's atoms differ by 0.05 e or more.", "A Bader charge is not an oxidation state: in a salt it's usually smaller, and in an alloy it also counts how the atoms share the space.", "Our own script averages the atoms' charges, and gives any maximum of the density on a bond between two like atoms of a non-metal or metalloid to those atoms.", "The values leave out spin–orbit coupling.", "The remaining notes are on the crystal's structure and ground state.", "r²SCAN binds monovalent Cu in oxides too weakly against divalent Cu and the metal, by about 0.1 eV for each Cu atom in our test against measurement. So it makes Cu₂O unstable against CuO and Cu, though the real one is stable.", "The ground state's two gaps alone don't show whether spin–orbit coupling has inverted the bands.", "With spin–orbit coupling a gap in r²SCAN is usually too narrow, unless the bands are inverted, so it needn't be nearer the real one than the gap without.", "r²SCAN can choose the wrong magnetic order, or give one to a crystal that really has none."], "structure": {"cell": {"a": 3.911, "c": 8.881}, "sites": [["Gd", "1a", 0, 0, 0], ["Bi", "1b", 0.5, 0.5, 0.2722], ["Cu", "2c", 0.5, 0, 0.6472], ["O", "2c", 0.5, 0, 0.1363], ["Se", "1a", 0, 0, 0.4755], ["Se", "1b", 0.5, 0.5, 0.8259]], "relaxed_in": "r²SCAN", "starting_structure": "a calculated one from the Open Quantum Materials Database"}, "values": {"mean_charges_e": {"Gd": 2.06, "Bi": 1.8, "Cu": 0.36, "O": -1.3, "Se": -0.99}, "charges_of_unlike_sites_e": {"Se1": -0.9, "Se2": -1.07}, "mean_basin_volumes_Å3": {"Gd": 15.4, "Bi": 18.9, "Cu": 13.2, "O": 12.4, "Se": 25.2}}, "ground_state": {"method": "r²SCAN", "program": "our DFT code", "energy_above_hull_meV_per_atom": 21, "magnetic_order": "antiferromagnetic"}, "notes_on_the_results": {"notes": ["The remaining notes are on the crystal's structure and ground state.", "At its size, the gap in r²SCAN is typically 20 to 40% too narrow, by our tests, and can be under half the real one."]}, "run_times": {"this_property": ["Our DFT code, r²SCAN single point with Bader charges (16 atoms, 150 k-points, spin-polarised): 4.7 min on 4 vCPUs (Intel Xeon)."]}}